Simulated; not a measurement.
{"series": "The residual resistivity of amorphous Ni–Si", "what_changes": "the share of Si", "about": "These values are gathered from the members' own records, and the series may have further members that aren't given here. A pair of members is compared in the methods that have both. The methods disagree on it if two put it in opposite orders, each by more than any stated margin, and it's otherwise too close to tell if one is within that margin. Signs are counted likewise. A percentage is null where the mean size is within the margin. Agreement between methods doesn't show that they're right.", "quantities": [{"quantity": "the residual resistivity, in µΩ·cm", "methods_and_checks": ["The Kubo–Greenwood formula on plane-wave DFT in VASP, with our own extrapolation from an added scattering rate η to none, in three glasses of about 140 atoms that a learned potential quenched, with their atoms at rest after relaxations by a learned potential and then PBEsol. The cells' scatter leaves a value unsure by several per cent or more, in all the methods alike, so close members' order is unsure. We haven't tested the size of the glass's cell, or the speed of its quench. This method missed its lab check on glasses. r²SCAN (or PBEsol, for one with moments) was off by a factor of 1.5 on average, where our limit for passing is 1.35, against the measured resistivities of 14 amorphous alloys of transition metals with Si, Al or N. It was too low for 12 of them, and sevenfold too low for the richest in Si. It also put two of Ti with Si in the wrong order, among three pairs that differ only in composition. All were of two elements, only one had N, and none had Cu, Ru, Rh, Ir, B, C, O or two transition metals."], "members": [{"member": "25.0 at.% Si", "note": "Its moments began parallel, and its electrons' spins never flip. Unaligned moments or spin–orbit coupling could raise the value. r²SCAN tends to overestimate metals' moments. A glass has some crystalline order, by its bonds' orientations or its Bragg peaks.", "PBEsol": 89.7, "r²SCAN": 92.7, "LDA": 88.1}, {"member": "33.3 at.% Si", "PBEsol": 123.0, "r²SCAN": 125.0, "LDA": 121.0}, {"member": "50.0 at.% Si", "r²SCAN": 171.0, "PBEsol": 161.0, "LDA": 158.0}, {"member": "66.7 at.% Si", "note": "In our lab check, glasses with 65% of Si or more came out too low, by up to sevenfold.", "r²SCAN": 163.0, "PBEsol": 148.0, "LDA": 146.0}], "agreement": {"margin": 10.0, "all methods": {"on_each_member's_sign": {"agree": 4, "disagree": 0}, "on_each_pair's_order": {"agree": 5, "disagree": 0, "too_close_to_tell": 1}}, "r²SCAN against PBEsol": {"on_each_member's_sign": {"agree": 4, "disagree": 0}, "on_each_pair's_order": {"agree": 5, "disagree": 0, "too_close_to_tell": 1}, "mean_difference": 7.5, "mean_absolute_difference_as_percent_of_the_mean_size": 5.8, "mean_absolute_difference_in_changes_between_members_as_percent_of_their_mean_size": 19.3}, "LDA against PBEsol": {"on_each_member's_sign": {"agree": 4, "disagree": 0}, "on_each_pair's_order": {"agree": 6, "disagree": 0}, "mean_difference": -2.15, "mean_absolute_difference_as_percent_of_the_mean_size": 1.6, "mean_absolute_difference_in_changes_between_members_as_percent_of_their_mean_size": 1.8}}}]}